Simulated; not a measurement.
{"step": "SiHBr3* → SiBr3* + H*", "face": "tetragonal MoSi₂(112)", "about": "Part of a network of reactions for the thermal atomic layer deposition of MoSi2 on itself. The slab was cut from the crystal at rev-vdW-DF2's lattice (a = 3.215, c = 7.867 Å), and is 8.3 Å thick, with its lowest 57% of atoms held and Si outermost. In rev-vdW-DF2 it had the lowest surface energy of 19 endings of 9 low-index faces that aren't polar, each in its smallest cell, at chemical potentials midway between those of the film's equilibria with its two neighbouring solids. In rev-vdW-DF2's tests of this slab with Cl, CO and an adatom, a finer k-mesh than the energies' moved an energy of adsorption by up to 0.02 eV (1.8%), a wider cell (where the site was the same) by 0.03 eV (2.3%), and more held layers by 0.09 eV (7.4%), where the percentages are of those energies' mean size. Its outer atoms shift off their symmetric places, in patterns that lie within 0.02 eV a cell of one another. The film is taken to be this form of the crystal, though it may grow in another, or be amorphous.", "method": "Plane-wave PAW DFT in our DFT code. rev-vdW-DF2 made the structures and vibrations, from starts that learned potentials proposed, and r²SCAN+rVV10, optB88-vdW and RPBE are single points on those structures. optB88-vdW is close kin to rev-vdW-DF2, so their agreement shows little, and RPBE has no dispersion, so it binds large fragments too weakly. A star marks what is adsorbed. Each fragment is alone in its cell on a clean face, where a film that grows is crowded and rough. Energies are electronic, with no zero-point energy unless they say so. The slab is Mo24Si60, with its lowest 48 atoms held, in a cell of 1.24 nm² by 27.5 Å, with a dipole correction. Its k-mesh is 2×2 shifted for structures and 3×3 for energies, which are extrapolated from a Gaussian smearing of 0.2 eV. Each energy had a search for lower electronic states. rev-vdW-DF2's also tested for a magnet, and the other methods have spin only where it found one. Wavenumbers are with the slab held still, so by the reduced mass the stretch of a bond to one of its atoms is too low, by up to about half where that atom is much the lighter. Reactants and products are each at their lowest found, and apart, from runs that aren't among those timed here. For a metal complex that any cycle doses, a whole silane, H2, O2, O3 and N2O, that is only among the forms in which it lands from the gas. Free molecules and solids were relaxed in rev-vdW-DF2 too, in cells and meshes of their own, and each method has one cutoff for them and the slab. Atoms count as bonded within 1.22 times the sum of their covalent radii plus 0.1 Å, and hollows of different stacking aren't told apart.", "search": "The learned potential PET-MAD began 18 scans and 40 guesses with the bonds half made, and refined the lowest, which it also tried at 24 other places. Another learned potential climbed from 32 copies of the lowest tops. DFT tried 4 of the lowest paths, and a lower one may exist. Moves between sites and conformers are taken to be faster than the step. One calculator jumped between all these structures, which is the likely cause of any warning on its trajectory's energy.", "known_errors": ["Against 15 barriers of small molecules on Ru, Rh, Ir and NiAl, derived from measurements (three are those of functionals that match molecular beams, one of them RPBE), the mean absolute error was 0.41 eV (46% of the mean size) in rev-vdW-DF2, 0.50 (55%) in r²SCAN+rVV10, 0.35 (39%) in optB88-vdW and 0.16 (18%) in RPBE. On average rev-vdW-DF2 put the 7 from the gas 0.56 eV (77%) too low, the 5 splittings on the surface 0.29 eV (31%) too low and the 3 recombinations 0.28 eV (22%) too high. In rev-vdW-DF2, 29 differences between them of over 0.2 eV (0.87 on average) were 58% off, and 86% had the right sign. So rev-vdW-DF2 missed our pass mark (0.2 eV and 25%, with differences under 50% off and 85% right in sign). RPBE met it. Trends between faces are barely tested. No measured case had a halogen, a precursor or a large ligand, or was on Mo or a silicide.", "A random 162 steps were searched again on PET-MAD alone, about three times as hard and from another seed. In rev-vdW-DF2 its top was over 0.1 eV lower (about 14% of a typical barrier) in 24, and that much higher in 11. Only 10 of the lower ones were converged saddles that lead to the products, and those were at most 0.5 eV lower.", "As a test of the program alone, VASP made r²SCAN+rVV10 single points on the same structures for 1099 steps of smaller fragments without spin. Its barriers differed from our DFT code's by a mean 0.004 eV (0.6% of their mean size), and by at most 0.03."], "outcome": "The top is a saddle that was converged on DFT's forces, with a negative curvature along its mode. DFT relaxations from its two sides gave the structures before and after it. Those could stop at 0.05 eV/Å, so either may be a shelf and no true minimum.", "top_above_the_reactants_eV": {"rev-vdW-DF2": 0.39, "r²SCAN+rVV10": 0.47, "optB88-vdW": 0.45, "RPBE": 0.56, "range": "0.17 eV, 36% of their mean size (0.08 eV without RPBE)"}, "top_above_the_free_molecule_eV": {"rev-vdW-DF2": -0.12, "r²SCAN+rVV10": -0.05, "optB88-vdW": -0.17, "RPBE": 0.8, "range": "0.97 eV, 340% of their mean size (0.12 eV without RPBE)", "signs": "differ, but only by RPBE's"}, "reaction_energy_eV": {"rev-vdW-DF2": -1.3, "r²SCAN+rVV10": -1.43, "optB88-vdW": -1.29, "RPBE": -1.25, "range": "0.18 eV, 14% of their mean size (0.14 eV without RPBE)", "signs": "agree"}, "rates": {"about": "By transition-state theory, at kT/h over the highest in free energy of the top and the two sides, with no tunnelling, diffusion or count of equivalent paths. Where two fragments meet, a constant is per site, and is to be multiplied by both coverages. The adsorbate's atoms vibrate harmonically on a rigid slab, with imaginary modes and those under 50 cm⁻¹ raised to that, which understates the entropy of what is loosely bound.", "°C": [200, 300, 400], "forward": {"rev-vdW-DF2_zero_point_change_to_the_top_eV": -0.07, "rev-vdW-DF2_prefactor_over_the_top_at_300_°C_per_s": "2.2e+12", "log10_rate_constant_per_s": {"rev-vdW-DF2": [8.9, 9.6, 10.0], "r²SCAN+rVV10": [8.0, 8.8, 9.4], "optB88-vdW": [8.3, 9.0, 9.5], "RPBE": [7.1, 8.0, 8.7], "range": [1.8, 1.6, 1.3], "range_without_RPBE": [0.9, 0.8, 0.6]}}, "backward": {"rev-vdW-DF2_zero_point_change_to_the_top_eV": -0.04, "rev-vdW-DF2_prefactor_over_the_top_at_300_°C_per_s": "4.1e+12", "log10_rate_constant_per_s": {"rev-vdW-DF2": [-4.9, -1.8, 0.3], "r²SCAN+rVV10": [-7.3, -3.8, -1.3], "optB88-vdW": [-5.5, -2.3, -0.1], "RPBE": [-6.3, -3.0, -0.6], "range": [2.4, 2.0, 1.6], "range_without_RPBE": [2.4, 2.0, 1.6]}}, "from_the_gas": {"about": "Of an ideal gas that is trapped at every collision, and then either leaves or takes this step, on 15 sites a nm².", "collisions_per_site_and_s_at_10_Pa": [4900.0, 4500.0, 4100.0], "log10_chance_per_collision": {"rev-vdW-DF2": [-3.1, -3.2, -3.2], "r²SCAN+rVV10": [-3.8, -3.8, -3.7], "optB88-vdW": [-2.5, -2.7, -2.9], "RPBE": [-12.9, -11.3, -10.1], "range": [10.4, 8.6, 7.2], "range_without_RPBE": [1.3, 1.1, 0.8]}}}, "in_rev-vdW-DF2": {"apart": {"SiHBr3*": "no bond to the slab", "SiBr3*": "Si to 1 Si", "H*": "H to 1 Si"}, "along_the_path": {"before": {"eV_against_the_top_on_the_structures_mesh": -0.4, "parting_Si2–H3_Å": 1.48, "bonded": "no bond to the slab"}, "top": {"eV_against_the_top_on_the_structures_mesh": 0.0, "parting_Si2–H3_Å": 1.57, "bonded": "Si to 1 Si"}, "after": {"eV_against_the_top_on_the_structures_mesh": -0.99, "parting_Si2–H3_Å": 3.61, "bonded": "Si to 1 Si; H to 1 Si"}}, "at_the_top": {"bonds_to_the_slab_Å": {"Si2–Si(s)": [2.87]}, "own_bonds_Å": {"Br1–Si2": 2.27, "Si2–H3": 1.57, "Si2–Br4": 2.31, "Si2–Br5": 2.26}, "bader_charge_e": -0.29, "bader_charges_e": {"Br1": -0.63, "Si2": 2.09, "H3": -0.54, "Br4": -0.57, "Br5": -0.64}, "work_function_eV": {"clean": 4.58, "with_it": 4.99}, "largest_move_of_a_slab_atom_Å": 0.17, "wavenumbers_cm-1": "107i 11 13 23 54 61 89 104 137 224 363 402 599 737 1482", "structure_Å": "Br1 0.00 0.00 3.10; Si2 -0.46 -2.09 2.34; H3 0.46 -2.05 1.07; Br4 -2.60 -2.46 3.13; Br5 0.73 -3.60 3.53; Si(s) -2.15 -2.09 0.02"}}, "notes": ["SiHBr3* is taken as it lands from the gas, with no full bond from its Si to the slab. A form with one may be much lower, and may be the one in which it lands on another face.", "In RPBE the reactant lies above the free molecule at this structure, so that method's rates here mean little."], "run_times": ["a search for a fragment's poses with the learned potential PET-MAD (89 atoms): 687 s on 16 vCPUs (AMD EPYC).", "a search for a step's saddles with the learned potential PET-MAD (89 atoms): 1,433 s on 16 vCPUs (AMD EPYC).", "rev-vdW-DF2 search for a saddle and its ends in our DFT code, with the learned potential PET-MAD choosing the steps, 2 runs (89 atoms): 617 to 1,875 s each on 16 vCPUs (AMD EPYC).", "rev-vdW-DF2 relaxation of a slab in our DFT code (84 atoms): 23 s on 16 vCPUs (AMD EPYC).", "rev-vdW-DF2 single point on a slab in our DFT code, with a search for lower electronic states, 3 runs (84 to 89 atoms): 18 to 471 s each on 16 vCPUs (AMD EPYC, Intel Xeon).", "r²SCAN+rVV10 single point on a slab in our DFT code, with a search for lower electronic states, 2 runs (84 to 89 atoms): 123 to 151 s each on 16 vCPUs (AMD EPYC).", "optB88-vdW single point on a slab in our DFT code, with a search for lower electronic states, 2 runs (84 to 89 atoms): 34 to 43 s each on 16 vCPUs (AMD EPYC).", "RPBE single point on a slab in our DFT code, with a search for lower electronic states, 2 runs (84 to 89 atoms): 23 to 51 s each on 16 vCPUs (AMD EPYC).", "searches for saddles and their ends with a learned potential, and not DFT (89 atoms): 12 s on one shared H100.", "rev-vdW-DF2 force constants of an adsorbate by finite differences in our DFT code (89 atoms): 681 s on 16 vCPUs (AMD EPYC)."]}